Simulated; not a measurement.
{"material": "amorphous Si₀.₉Ti₀.₁O₁.₇₁N₀.₁₉ on 4H-SiC", "family": "amorphous insulators on GaN and silicon carbide", "design": {"channel": "4H-SiC", "host": "Si", "guest": "Ti", "share": 0.1, "nitrogen": 0.1}, "what": "one periodic stack of amorphous Si₀.₉Ti₀.₁O₁.₇₁N₀.₁₉ and 4H-SiC(0001), with two interfaces", "formula": "Ti4C120H24N8O76Si154", "method": "Quenched from the melt with the learned potential PET-MAD, and partly relaxed in r²SCAN with the channel's inner planes held. The barriers use this stack's line-up, HSE06 edges for the channel, and dielectric-dependent PBE0 edges for the vibrating glass. The channel is two mirrored halves, whose backs are capped with hydrogen and face each other across a gap.", "check_against_measurements": {"summary": "Barriers for holes were compared with 18 photoemission values from three groups, mostly of simple oxides on GaN. A change of insulator within one group's values was 0.63 eV off, against 1.03 eV for predicting no change, but among the metal oxides alone it was hardly better than predicting no change. Barriers for electrons failed the same check (1.6 eV off, no better than no change), and oxynitrides, the interface's own dipole and the other properties are unchecked.", "properties": {"barrier for holes": {"bar": "missed, with an error in a change of 0.63 eV, where 0.5 was allowed and predicting no change gives 1.03", "least_change_taken_as_resolved": "0.65 eV"}}, "failed": {"barrier for electrons": "an error in a change of 1.63 eV, against a bar of 0.50 and 1.60 for predicting no change"}}, "caveats": ["The hybrid's gaps of these glasses can miss those of real films by about 2 eV either way. Silica's is 9.9 eV against a measured 8.9 (Afanas'ev and Stesmans, 2000), and MgO's barriers on GaN are 2.3 eV for holes and 0.1 for electrons, against a measured 1.2 and 2.8 (Supardan and colleagues, 2019)."], "caution": "Some of these results are doubtful; see the notes after them.", "against_photoemission": "This very pair wasn't compared. In the check's SiO₂ on 4H-SiC, the insulator's conduction edge over the channel's valence edge is 0.13 eV above one group's measured value, and the barrier for holes is 0.88 eV above one group's measured value. Nitrogen moves the valence edge, and this design may miss by another amount.", "quench_ps": 13.8, "barriers_ev": {"electrons": 1.966, "holes": 2.324}, "r2scan_gap_at_one_k_point_ev": 1.001, "largest_force_left_ev_angstrom": 0.077, "structure_from_learned_potential": {"lattice_angstrom": [[9.228, 5.328, 0.0], [-9.228, 5.328, 0.0], [0.0, 0.0, 46.55]], "sites_fractional": [["Si", 0.0008, 0.506, 0.5855], ["Si", 0.165, 0.8337, 0.5862], ["Si", 0.0021, 0.0034, 0.5887], ["Si", 0.1693, 0.3395, 0.5863], ["Si", 0.3357, 0.673, 0.5873], ["Si", 0.3284, 0.1603, 0.5893], ["Si", 0.495, 0.5002, 0.589], ["Si", 0.6707, 0.8463, 0.5887], ["Si", 0.5016, 0.001, 0.5871], ["Si", 0.6667, 0.3325, 0.591], ["Si", 0.8303, 0.6764, 0.5904], ["Si", 0.8427, 0.1766, 0.5872], ["C", 0.1687, 0.6703, 0.5739], ["C", 0.3349, 0.0009, 0.5744], ["C", 0.168, 0.1694, 0.5753], ["C", 0.3352, 0.5051, 0.5742], ["C", 0.5027, 0.837, 0.5742], ["C", 0.4989, 0.332, 0.5776], ["C", 0.6629, 0.6709, 0.5766], ["C", 0.8389, 0.0072, 0.5747], ["C", 0.6703, 0.1706, 0.5757], ["C", 0.8292, 0.505, 0.5771], ["C", 0.9977, 0.8351, 0.5744], ["C", 0.0036, 0.3398, 0.5728], ["Si", 0.1672, 0.6673, 0.5338], ["Si", 0.3337, 0.0004, 0.5341], ["Si", 0.1666, 0.1665, 0.5345], ["Si", 0.334, 0.5011, 0.534], ["Si", 0.5007, 0.8337, 0.5341], ["Si", 0.4998, 0.3327, 0.5354], ["Si", 0.6658, 0.6674, 0.5352], ["Si", 0.8346, 0.0012, 0.5343], ["Si", 0.6674, 0.1678, 0.5347], ["Si", 0.8316, 0.501, 0.5352], ["Si", 0.9988, 0.8332, 0.5343], ["Si", 0.0006, 0.3339, 0.5333], ["C", 0.1667, 0.5, 0.5212], ["C", 0.3333, 0.8333, 0.5212], ["C", 0.1667, 1.0, 0.5212], ["C", 0.3333, 0.3333, 0.5212], ["C", 0.5, 0.6667, 0.5212], ["C", 0.5, 0.1667, 0.5212], ["C", 0.6667, 0.5, 0.5212], ["C", 0.8333, 0.8333, 0.5212], ["C", 0.6667, 1.0, 0.5212], ["C", 0.8333, 0.3333, 0.5212], ["C", 0.0, 0.6667, 0.5212], ["C", 0.0, 0.1667, 0.5212], ["Si", 0.1667, 0.5, 0.4805], ["Si", 0.3333, 0.8333, 0.4805], ["Si", 0.1667, 1.0, 0.4805], ["Si", 0.3333, 0.3333, 0.4805], ["Si", 0.5, 0.6667, 0.4805], ["Si", 0.5, 0.1667, 0.4805], ["Si", 0.6667, 0.5, 0.4805], ["Si", 0.8333, 0.8333, 0.4805], ["Si", 0.6667, 1.0, 0.4805], ["Si", 0.8333, 0.3333, 0.4805], ["Si", 0.0, 0.6667, 0.4805], ["Si", 0.0, 0.1667, 0.4805], ["C", 0.1667, 0.6667, 0.467], ["C", 0.3333, 0.0, 0.467], ["C", 0.1667, 0.1667, 0.467], ["C", 0.3333, 0.5, 0.467], ["C", 0.5, 0.8333, 0.467], ["C", 0.5, 0.3333, 0.467], ["C", 0.6667, 0.6667, 0.467], ["C", 0.8333, 0.0, 0.467], ["C", 0.6667, 0.1667, 0.467], ["C", 0.8333, 0.5, 0.467], ["C", 0.0, 0.8333, 0.467], ["C", 0.0, 0.3333, 0.467], ["Si", 0.1667, 0.6667, 0.4264], ["Si", 0.3333, 0.0, 0.4264], ["Si", 0.1667, 0.1667, 0.4264], ["Si", 0.3333, 0.5, 0.4264], ["Si", 0.5, 0.8333, 0.4264], ["Si", 0.5, 0.3333, 0.4264], ["Si", 0.6667, 0.6667, 0.4264], ["Si", 0.8333, 0.0, 0.4264], ["Si", 0.6667, 0.1667, 0.4264], ["Si", 0.8333, 0.5, 0.4264], ["Si", 0.0, 0.8333, 0.4264], ["Si", 0.0, 0.3333, 0.4264], ["C", 1.0, 0.5, 0.413], ["C", 0.1667, 0.8333, 0.413], ["C", 0.0, 0.0, 0.413], ["C", 0.1667, 0.3333, 0.413], ["C", 0.3333, 0.6667, 0.413], ["C", 0.3333, 0.1667, 0.413], ["C", 0.5, 0.5, 0.413], ["C", 0.6667, 0.8333, 0.413], ["C", 0.5, 1.0, 0.413], ["C", 0.6667, 0.3333, 0.413], ["C", 0.8333, 0.6667, 0.413], ["C", 0.8333, 0.1667, 0.413], ["Si", 1.0, 0.5, 0.3723], ["Si", 0.1667, 0.8333, 0.3723], ["Si", 0.0, 0.0, 0.3723], ["Si", 0.1667, 0.3333, 0.3723], ["Si", 0.3333, 0.6667, 0.3723], ["Si", 0.3333, 0.1667, 0.3723], ["Si", 0.5, 0.5, 0.3723], ["Si", 0.6667, 0.8333, 0.3723], ["Si", 0.5, 1.0, 0.3723], ["Si", 0.6667, 0.3333, 0.3723], ["Si", 0.8333, 0.6667, 0.3723], ["Si", 0.8333, 0.1667, 0.3723], ["C", 0.1667, 0.6667, 0.3588], ["C", 0.3333, 0.0, 0.3588], ["C", 0.1667, 0.1667, 0.3588], ["C", 0.3333, 0.5, 0.3588], ["C", 0.5, 0.8333, 0.3588], ["C", 0.5, 0.3333, 0.3588], ["C", 0.6667, 0.6667, 0.3588], ["C", 0.8333, 0.0, 0.3588], ["C", 0.6667, 0.1667, 0.3588], ["C", 0.8333, 0.5, 0.3588], ["C", 0.0, 0.8333, 0.3588], ["C", 0.0, 0.3333, 0.3588], ["H", 0.1667, 0.6667, 0.3358], ["H", 0.3333, 0.0, 0.3358], ["H", 0.1667, 0.1667, 0.3358], ["H", 0.3333, 0.5, 0.3358], ["H", 0.5, 0.8333, 0.3358], ["H", 0.5, 0.3333, 0.3358], ["H", 0.6667, 0.6667, 0.3358], ["H", 0.8333, 0.0, 0.3358], ["H", 0.6667, 0.1667, 0.3358], ["H", 0.8333, 0.5, 0.3358], ["H", 0.0, 0.8333, 0.3358], ["H", 0.0, 0.3333, 0.3358], ["Si", 0.0, 0.5021, 0.0], ["Si", 0.1659, 0.832, 0.0005], ["Si", 0.9999, 0.0038, 0.9995], ["Si", 0.1732, 0.335, 0.9983], ["Si", 0.3298, 0.6677, 0.9995], ["Si", 0.329, 0.1616, 0.9994], ["Si", 0.5036, 0.5097, 0.9982], ["Si", 0.6656, 0.8344, 0.0013], ["Si", 0.5006, 0.0005, 0.0016], ["Si", 0.6671, 0.3365, 0.999], ["Si", 0.8316, 0.6725, 0.9991], ["Si", 0.8294, 0.1617, 0.9981], ["C", 0.1653, 0.6662, 0.0148], ["C", 0.3331, 0.9991, 0.0137], ["C", 0.1674, 0.1681, 0.0136], ["C", 0.3345, 0.5031, 0.0127], ["C", 0.4973, 0.8322, 0.0141], ["C", 0.4978, 0.3352, 0.0113], ["C", 0.6669, 0.6689, 0.0143], ["C", 0.8328, 0.0015, 0.014], ["C", 0.6685, 0.17, 0.0132], ["C", 0.8331, 0.5037, 0.0126], ["C", 0.0004, 0.8361, 0.0127], ["C", 0.9994, 0.331, 0.0107], ["Si", 0.1666, 0.6666, 0.0545], ["Si", 0.3331, 0.9997, 0.0542], ["Si", 0.1669, 0.1671, 0.0539], ["Si", 0.3337, 0.5006, 0.0536], ["Si", 0.4991, 0.8325, 0.0543], ["Si", 0.4994, 0.3339, 0.0531], ["Si", 0.6665, 0.6668, 0.0543], ["Si", 0.8334, 0.0006, 0.0541], ["Si", 0.6676, 0.1676, 0.0539], ["Si", 0.8333, 0.501, 0.0536], ["Si", 0.9998, 0.8337, 0.0537], ["Si", 0.9997, 0.3323, 0.053], ["C", 0.1667, 0.5, 0.0675], ["C", 0.3333, 0.8333, 0.0675], ["C", 0.1667, 1.0, 0.0675], ["C", 0.3333, 0.3333, 0.0675], ["C", 0.5, 0.6667, 0.0675], ["C", 0.5, 0.1667, 0.0675], ["C", 0.6667, 0.5, 0.0675], ["C", 0.8333, 0.8333, 0.0675], ["C", 0.6667, 1.0, 0.0675], ["C", 0.8333, 0.3333, 0.0675], ["C", 0.0, 0.6667, 0.0675], ["C", 0.0, 0.1667, 0.0675], ["Si", 0.1667, 0.5, 0.1082], ["Si", 0.3333, 0.8333, 0.1082], ["Si", 0.1667, 1.0, 0.1082], ["Si", 0.3333, 0.3333, 0.1082], ["Si", 0.5, 0.6667, 0.1082], ["Si", 0.5, 0.1667, 0.1082], ["Si", 0.6667, 0.5, 0.1082], ["Si", 0.8333, 0.8333, 0.1082], ["Si", 0.6667, 1.0, 0.1082], ["Si", 0.8333, 0.3333, 0.1082], ["Si", 0.0, 0.6667, 0.1082], ["Si", 0.0, 0.1667, 0.1082], ["C", 0.1667, 0.6667, 0.1217], ["C", 0.3333, 0.0, 0.1217], ["C", 0.1667, 0.1667, 0.1217], ["C", 0.3333, 0.5, 0.1217], ["C", 0.5, 0.8333, 0.1217], ["C", 0.5, 0.3333, 0.1217], ["C", 0.6667, 0.6667, 0.1217], ["C", 0.8333, 0.0, 0.1217], ["C", 0.6667, 0.1667, 0.1217], ["C", 0.8333, 0.5, 0.1217], ["C", 0.0, 0.8333, 0.1217], ["C", 0.0, 0.3333, 0.1217], ["Si", 0.1667, 0.6667, 0.1623], ["Si", 0.3333, 0.0, 0.1623], ["Si", 0.1667, 0.1667, 0.1623], ["Si", 0.3333, 0.5, 0.1623], ["Si", 0.5, 0.8333, 0.1623], ["Si", 0.5, 0.3333, 0.1623], ["Si", 0.6667, 0.6667, 0.1623], ["Si", 0.8333, 0.0, 0.1623], ["Si", 0.6667, 0.1667, 0.1623], ["Si", 0.8333, 0.5, 0.1623], ["Si", 0.0, 0.8333, 0.1623], ["Si", 0.0, 0.3333, 0.1623], ["C", 1.0, 0.5, 0.1757], ["C", 0.1667, 0.8333, 0.1757], ["C", 0.0, 0.0, 0.1757], ["C", 0.1667, 0.3333, 0.1757], ["C", 0.3333, 0.6667, 0.1757], ["C", 0.3333, 0.1667, 0.1757], ["C", 0.5, 0.5, 0.1757], ["C", 0.6667, 0.8333, 0.1757], ["C", 0.5, 1.0, 0.1757], ["C", 0.6667, 0.3333, 0.1757], ["C", 0.8333, 0.6667, 0.1757], ["C", 0.8333, 0.1667, 0.1757], ["Si", 1.0, 0.5, 0.2164], ["Si", 0.1667, 0.8333, 0.2164], ["Si", 0.0, 0.0, 0.2164], ["Si", 0.1667, 0.3333, 0.2164], ["Si", 0.3333, 0.6667, 0.2164], ["Si", 0.3333, 0.1667, 0.2164], ["Si", 0.5, 0.5, 0.2164], ["Si", 0.6667, 0.8333, 0.2164], ["Si", 0.5, 1.0, 0.2164], ["Si", 0.6667, 0.3333, 0.2164], ["Si", 0.8333, 0.6667, 0.2164], ["Si", 0.8333, 0.1667, 0.2164], ["C", 0.1667, 0.6667, 0.2299], ["C", 0.3333, 0.0, 0.2299], ["C", 0.1667, 0.1667, 0.2299], ["C", 0.3333, 0.5, 0.2299], ["C", 0.5, 0.8333, 0.2299], ["C", 0.5, 0.3333, 0.2299], ["C", 0.6667, 0.6667, 0.2299], ["C", 0.8333, 0.0, 0.2299], ["C", 0.6667, 0.1667, 0.2299], ["C", 0.8333, 0.5, 0.2299], ["C", 0.0, 0.8333, 0.2299], ["C", 0.0, 0.3333, 0.2299], ["H", 0.1667, 0.6667, 0.2529], ["H", 0.3333, 0.0, 0.2529], ["H", 0.1667, 0.1667, 0.2529], ["H", 0.3333, 0.5, 0.2529], ["H", 0.5, 0.8333, 0.2529], ["H", 0.5, 0.3333, 0.2529], ["H", 0.6667, 0.6667, 0.2529], ["H", 0.8333, 0.0, 0.2529], ["H", 0.6667, 0.1667, 0.2529], ["H", 0.8333, 0.5, 0.2529], ["H", 0.0, 0.8333, 0.2529], ["H", 0.0, 0.3333, 0.2529], ["O", 0.6354, 0.5016, 0.7969], ["N", 0.6633, 0.8382, 0.9642], ["O", 0.3027, 0.2936, 0.6648], ["O", 0.0043, 0.4968, 0.6202], ["Ti", 0.1345, 0.6609, 0.8432], ["N", 0.1874, 0.1602, 0.9162], ["Si", 0.9633, 0.4702, 0.6893], ["Si", 0.8339, 0.8586, 0.6402], ["O", 0.229, 0.7053, 0.7573], ["O", 0.8647, 0.98, 0.9083], ["O", 0.6507, 0.2191, 0.9146], ["O", 0.876, 0.2121, 0.6222], ["O", 0.6948, 0.7188, 0.9146], ["O", 0.6905, 0.0278, 0.7763], ["Si", 0.0002, 0.2507, 0.8008], ["O", 0.0767, 0.637, 0.8061], ["Si", 0.1531, 0.9715, 0.6374], ["Si", 0.432, 0.3214, 0.685], ["O", 0.678, 0.12, 0.6625], ["N", 0.7009, 0.8903, 0.6254], ["O", 0.0279, 0.2694, 0.908], ["O", 0.6934, 0.6617, 0.7115], ["O", 0.102, 0.0193, 0.7696], ["Si", 0.6547, 0.6592, 0.7872], ["Ti", 0.3643, 0.4112, 0.938], ["O", 0.1595, 0.3872, 0.8094], ["O", 0.5908, 0.9576, 0.9185], ["Si", 0.5594, 0.6961, 0.8449], ["Si", 0.5833, 0.5336, 0.7327], ["O", 0.3128, 0.9744, 0.7747], ["O", 0.5533, 0.0278, 0.8206], ["O", 0.8134, 0.7861, 0.7763], ["O", 0.0377, 0.4088, 0.6668], ["Si", 0.6827, 0.1367, 0.8005], ["O", 0.0134, 0.6418, 0.6922], ["O", 0.8124, 0.6867, 0.9643], ["Si", 0.1602, 0.8014, 0.6893], ["O", 0.1277, 0.6621, 0.9182], ["O", 0.3424, 0.686, 0.6222], ["Si", 0.6616, 0.0223, 0.7423], ["Ti", 0.9515, 0.625, 0.902], ["O", 0.7756, 0.4933, 0.9162], ["N", 0.1772, 0.2622, 0.8576], ["O", 0.3432, 0.5529, 0.6666], ["O", 0.3044, 0.6669, 0.964], ["O", 0.9375, 0.8932, 0.7263], ["O", 0.4865, 0.946, 0.7376], ["Si", 0.7878, 0.8399, 0.7093], ["O", 0.9925, 0.1076, 0.8134], ["O", 0.0121, 0.7409, 0.7591], ["O", 0.4996, 0.802, 0.8538], ["O", 0.4513, 0.4274, 0.7097], ["Ti", 0.9938, 0.1139, 0.9318], ["O", 0.2378, 0.8846, 0.7185], ["Si", 0.1589, 0.6675, 0.9518], ["O", 0.5188, 0.8373, 0.6668], ["Si", 0.0797, 0.0881, 0.8409], ["Si", 0.2456, 0.4294, 0.841], ["O", 0.3102, 0.4485, 0.9034], ["O", 0.4236, 0.5262, 0.8421], ["O", 0.4617, 0.4797, 0.6242], ["Si", 0.1759, 0.2863, 0.8942], ["O", 0.6765, 0.3421, 0.9644], ["O", 0.2953, 0.1191, 0.624], ["O", 0.1985, 0.3384, 0.9635], ["Si", 0.613, 0.9669, 0.6446], ["O", 0.9983, 0.0173, 0.9652], ["O", 0.9381, 0.4704, 0.7635], ["O", 0.6624, 0.3163, 0.6268], ["O", 0.5129, 0.0429, 0.8726], ["N", 0.471, 0.3169, 0.9254], ["N", 0.5205, 0.5459, 0.9613], ["O", 0.1646, 0.8124, 0.9655], ["O", 0.2038, 0.065, 0.822], ["O", 0.5476, 0.612, 0.7583], ["O", 0.816, 0.7064, 0.6254], ["O", 0.9452, 0.7848, 0.8984], ["Si", 0.3186, 0.8774, 0.7483], ["O", 0.5213, 0.2475, 0.6764], ["Si", 0.2518, 0.0766, 0.7886], ["O", 0.1454, 0.9264, 0.6708], ["O", 0.975, 0.6013, 0.8644], ["Si", 0.5259, 0.0583, 0.9067], ["Si", 0.6469, 0.9779, 0.9513], ["O", 0.7968, 0.397, 0.6778], ["Si", 0.0161, 0.3628, 0.6341], ["N", 0.1671, 0.3583, 0.6233], ["Si", 0.3168, 0.4264, 0.6441], ["Si", 0.3282, 0.1449, 0.9301], ["Si", 0.968, 0.8646, 0.7595], ["Si", 0.6702, 0.2677, 0.6598], ["O", 0.5093, 0.9915, 0.622], ["O", 0.6127, 0.41, 0.746], ["O", 0.8049, 0.1274, 0.9619], ["Si", 0.3622, 0.7077, 0.6569], ["O", 0.2878, 0.8462, 0.8428], ["O", 0.9923, 0.2564, 0.7653], ["O", 0.1583, 0.8382, 0.6209], ["O", 0.3869, 0.2436, 0.7816], ["O", 0.6363, 0.2489, 0.7864], ["O", 0.9683, 0.9598, 0.8607], ["O", 0.8481, 0.2415, 0.8117], ["Si", 0.9166, 0.3275, 0.7464], ["Si", 0.6783, 0.6991, 0.9484], ["O", 0.9992, 0.406, 0.717], ["O", 0.017, 0.523, 0.9652], ["Si", 0.644, 0.351, 0.9304], ["O", 0.7115, 0.9281, 0.7219], ["N", 0.0041, 0.9854, 0.6265], ["Si", 0.0648, 0.6342, 0.7721], ["O", 0.2535, 0.7519, 0.67], ["O", 0.1933, 0.5373, 0.8538], ["O", 0.3668, 0.0255, 0.9178], ["O", 0.3099, 0.1295, 0.9652], ["O", 0.5198, 0.9981, 0.9669], ["Si", 0.4609, 0.9268, 0.8475], ["O", 0.7069, 0.7448, 0.8625], ["Si", 0.5647, 0.3469, 0.7796], ["O", 0.8216, 0.8669, 0.6747], ["O", 0.6044, 0.7304, 0.8109], ["O", 0.7592, 0.1966, 0.7339], ["Si", 0.829, 0.8355, 0.8886]]}, "structure_after_r2scan": {"lattice_angstrom": [[9.228, 5.328, 0.0], [-9.228, 5.328, 0.0], [0.0, 0.0, 46.55]], "sites_fractional": [["Si", 0.9999, 0.5029, 0.5863], ["Si", 0.1643, 0.8303, 0.5866], ["Si", 0.0006, 0.9993, 0.5894], ["Si", 0.1686, 0.3366, 0.5867], ["Si", 0.335, 0.6697, 0.5876], ["Si", 0.3268, 0.1565, 0.5898], ["Si", 0.494, 0.4968, 0.5894], ["Si", 0.6694, 0.8421, 0.5891], ["Si", 0.5005, 0.9976, 0.5874], ["Si", 0.6654, 0.3287, 0.5914], ["Si", 0.8294, 0.6718, 0.5903], ["Si", 0.8412, 0.1731, 0.5875], ["C", 0.1676, 0.6672, 0.5743], ["C", 0.3341, 0.998, 0.5747], ["C", 0.1667, 0.1664, 0.5757], ["C", 0.3346, 0.5024, 0.5743], ["C", 0.5017, 0.834, 0.5744], ["C", 0.4978, 0.3289, 0.5779], ["C", 0.6619, 0.6673, 0.5767], ["C", 0.8375, 0.0038, 0.5751], ["C", 0.6691, 0.1674, 0.5759], ["C", 0.8287, 0.5015, 0.5773], ["C", 0.9973, 0.8323, 0.5746], ["C", 0.0026, 0.337, 0.5731], ["Si", 0.1671, 0.6668, 0.534], ["Si", 0.3337, 1.0, 0.5343], ["Si", 0.1663, 0.166, 0.5347], ["Si", 0.3339, 0.5007, 0.5342], ["Si", 0.5006, 0.8331, 0.5342], ["Si", 0.4995, 0.332, 0.5356], ["Si", 0.6654, 0.6668, 0.5352], ["Si", 0.8346, 0.0007, 0.5345], ["Si", 0.6672, 0.1671, 0.5348], ["Si", 0.8316, 0.5004, 0.5353], ["Si", 0.9988, 0.8328, 0.5345], ["Si", 0.0006, 0.3336, 0.5335], ["C", 0.1667, 0.5, 0.5212], ["C", 0.3333, 0.8333, 0.5212], ["C", 0.1667, 1.0, 0.5212], ["C", 0.3333, 0.3333, 0.5212], ["C", 0.5, 0.6667, 0.5212], ["C", 0.5, 0.1667, 0.5212], ["C", 0.6667, 0.5, 0.5212], ["C", 0.8333, 0.8333, 0.5212], ["C", 0.6667, 1.0, 0.5212], ["C", 0.8333, 0.3333, 0.5212], ["C", 0.0, 0.6667, 0.5212], ["C", 0.0, 0.1667, 0.5212], ["Si", 0.1667, 0.5, 0.4805], ["Si", 0.3333, 0.8333, 0.4805], ["Si", 0.1667, 1.0, 0.4805], ["Si", 0.3333, 0.3333, 0.4805], ["Si", 0.5, 0.6667, 0.4805], ["Si", 0.5, 0.1667, 0.4805], ["Si", 0.6667, 0.5, 0.4805], ["Si", 0.8333, 0.8333, 0.4805], ["Si", 0.6667, 1.0, 0.4805], ["Si", 0.8333, 0.3333, 0.4805], ["Si", 0.0, 0.6667, 0.4805], ["Si", 0.0, 0.1667, 0.4805], ["C", 0.1667, 0.6667, 0.467], ["C", 0.3333, 0.0, 0.467], ["C", 0.1667, 0.1667, 0.467], ["C", 0.3333, 0.5, 0.467], ["C", 0.5, 0.8333, 0.467], ["C", 0.5, 0.3333, 0.467], ["C", 0.6667, 0.6667, 0.467], ["C", 0.8333, 0.0, 0.467], ["C", 0.6667, 0.1667, 0.467], ["C", 0.8333, 0.5, 0.467], ["C", 0.0, 0.8333, 0.467], ["C", 0.0, 0.3333, 0.467], ["Si", 0.1667, 0.6667, 0.4264], ["Si", 0.3333, 0.0, 0.4264], ["Si", 0.1667, 0.1667, 0.4264], ["Si", 0.3333, 0.5, 0.4264], ["Si", 0.5, 0.8333, 0.4264], ["Si", 0.5, 0.3333, 0.4264], ["Si", 0.6667, 0.6667, 0.4264], ["Si", 0.8333, 0.0, 0.4264], ["Si", 0.6667, 0.1667, 0.4264], ["Si", 0.8333, 0.5, 0.4264], ["Si", 0.0, 0.8333, 0.4264], ["Si", 0.0, 0.3333, 0.4264], ["C", 1.0, 0.5, 0.413], ["C", 0.1667, 0.8333, 0.413], ["C", 0.0, 0.0, 0.413], ["C", 0.1667, 0.3333, 0.413], ["C", 0.3333, 0.6667, 0.413], ["C", 0.3333, 0.1667, 0.413], ["C", 0.5, 0.5, 0.413], ["C", 0.6667, 0.8333, 0.413], ["C", 0.5, 1.0, 0.413], ["C", 0.6667, 0.3333, 0.413], ["C", 0.8333, 0.6667, 0.413], ["C", 0.8333, 0.1667, 0.413], ["Si", 1.0, 0.5, 0.3723], ["Si", 0.1667, 0.8333, 0.3723], ["Si", 0.0, 0.0, 0.3723], ["Si", 0.1667, 0.3333, 0.3723], ["Si", 0.3333, 0.6667, 0.3723], ["Si", 0.3333, 0.1667, 0.3723], ["Si", 0.5, 0.5, 0.3723], ["Si", 0.6667, 0.8333, 0.3723], ["Si", 0.5, 1.0, 0.3723], ["Si", 0.6667, 0.3333, 0.3723], ["Si", 0.8333, 0.6667, 0.3723], ["Si", 0.8333, 0.1667, 0.3723], ["C", 0.1667, 0.6667, 0.3588], ["C", 0.3333, 0.0, 0.3588], ["C", 0.1667, 0.1667, 0.3588], ["C", 0.3333, 0.5, 0.3588], ["C", 0.5, 0.8333, 0.3588], ["C", 0.5, 0.3333, 0.3588], ["C", 0.6667, 0.6667, 0.3588], ["C", 0.8333, 0.0, 0.3588], ["C", 0.6667, 0.1667, 0.3588], ["C", 0.8333, 0.5, 0.3588], ["C", 0.0, 0.8333, 0.3588], ["C", 0.0, 0.3333, 0.3588], ["H", 0.1667, 0.6667, 0.3358], ["H", 0.3333, 0.0, 0.3358], ["H", 0.1667, 0.1667, 0.3358], ["H", 0.3333, 0.5, 0.3358], ["H", 0.5, 0.8333, 0.3358], ["H", 0.5, 0.3333, 0.3358], ["H", 0.6667, 0.6667, 0.3358], ["H", 0.8333, 0.0, 0.3358], ["H", 0.6667, 0.1667, 0.3358], ["H", 0.8333, 0.5, 0.3358], ["H", 0.0, 0.8333, 0.3358], ["H", 0.0, 0.3333, 0.3358], ["Si", 0.9997, 0.5, 0.0003], ["Si", 0.1654, 0.83, 0.0008], ["Si", 0.9997, 0.0018, 0.0], ["Si", 0.1744, 0.3332, 0.9986], ["Si", 0.3296, 0.666, 0.0003], ["Si", 0.3288, 0.1585, 0.9998], ["Si", 0.5024, 0.5061, 0.999], ["Si", 0.6659, 0.8318, 0.0019], ["Si", 0.5006, 0.9982, 0.002], ["Si", 0.6668, 0.3332, 0.9992], ["Si", 0.8312, 0.6694, 0.9997], ["Si", 0.829, 0.1596, 0.9986], ["C", 0.1648, 0.6645, 0.015], ["C", 0.333, 0.9966, 0.0139], ["C", 0.1675, 0.1661, 0.0137], ["C", 0.3343, 0.5016, 0.0131], ["C", 0.4976, 0.8302, 0.0145], ["C", 0.4977, 0.3324, 0.0115], ["C", 0.6666, 0.6665, 0.0147], ["C", 0.8328, 0.9996, 0.0142], ["C", 0.6681, 0.168, 0.0135], ["C", 0.8325, 0.5009, 0.0127], ["C", 0.0001, 0.8341, 0.0129], ["C", 0.9999, 0.3293, 0.0106], ["Si", 0.1665, 0.6663, 0.0546], ["Si", 0.3331, 0.9992, 0.0542], ["Si", 0.1669, 0.1668, 0.0539], ["Si", 0.3336, 0.5003, 0.0537], ["Si", 0.499, 0.832, 0.0544], ["Si", 0.4993, 0.3332, 0.0531], ["Si", 0.6663, 0.6664, 0.0544], ["Si", 0.8334, 0.0003, 0.0542], ["Si", 0.6675, 0.1672, 0.0539], ["Si", 0.8332, 0.5005, 0.0536], ["Si", 0.9998, 0.8334, 0.0537], ["Si", 0.9998, 0.3318, 0.053], ["C", 0.1667, 0.5, 0.0675], ["C", 0.3333, 0.8333, 0.0675], ["C", 0.1667, 1.0, 0.0675], ["C", 0.3333, 0.3333, 0.0675], ["C", 0.5, 0.6667, 0.0675], ["C", 0.5, 0.1667, 0.0675], ["C", 0.6667, 0.5, 0.0675], ["C", 0.8333, 0.8333, 0.0675], ["C", 0.6667, 1.0, 0.0675], ["C", 0.8333, 0.3333, 0.0675], ["C", 0.0, 0.6667, 0.0675], ["C", 0.0, 0.1667, 0.0675], ["Si", 0.1667, 0.5, 0.1082], ["Si", 0.3333, 0.8333, 0.1082], ["Si", 0.1667, 1.0, 0.1082], ["Si", 0.3333, 0.3333, 0.1082], ["Si", 0.5, 0.6667, 0.1082], ["Si", 0.5, 0.1667, 0.1082], ["Si", 0.6667, 0.5, 0.1082], ["Si", 0.8333, 0.8333, 0.1082], ["Si", 0.6667, 1.0, 0.1082], ["Si", 0.8333, 0.3333, 0.1082], ["Si", 0.0, 0.6667, 0.1082], ["Si", 0.0, 0.1667, 0.1082], ["C", 0.1667, 0.6667, 0.1217], ["C", 0.3333, 0.0, 0.1217], ["C", 0.1667, 0.1667, 0.1217], ["C", 0.3333, 0.5, 0.1217], ["C", 0.5, 0.8333, 0.1217], ["C", 0.5, 0.3333, 0.1217], ["C", 0.6667, 0.6667, 0.1217], ["C", 0.8333, 0.0, 0.1217], ["C", 0.6667, 0.1667, 0.1217], ["C", 0.8333, 0.5, 0.1217], ["C", 0.0, 0.8333, 0.1217], ["C", 0.0, 0.3333, 0.1217], ["Si", 0.1667, 0.6667, 0.1623], ["Si", 0.3333, 0.0, 0.1623], ["Si", 0.1667, 0.1667, 0.1623], ["Si", 0.3333, 0.5, 0.1623], ["Si", 0.5, 0.8333, 0.1623], ["Si", 0.5, 0.3333, 0.1623], ["Si", 0.6667, 0.6667, 0.1623], ["Si", 0.8333, 0.0, 0.1623], ["Si", 0.6667, 0.1667, 0.1623], ["Si", 0.8333, 0.5, 0.1623], ["Si", 0.0, 0.8333, 0.1623], ["Si", 0.0, 0.3333, 0.1623], ["C", 1.0, 0.5, 0.1757], ["C", 0.1667, 0.8333, 0.1757], ["C", 0.0, 0.0, 0.1757], ["C", 0.1667, 0.3333, 0.1757], ["C", 0.3333, 0.6667, 0.1757], ["C", 0.3333, 0.1667, 0.1757], ["C", 0.5, 0.5, 0.1757], ["C", 0.6667, 0.8333, 0.1757], ["C", 0.5, 1.0, 0.1757], ["C", 0.6667, 0.3333, 0.1757], ["C", 0.8333, 0.6667, 0.1757], ["C", 0.8333, 0.1667, 0.1757], ["Si", 1.0, 0.5, 0.2164], ["Si", 0.1667, 0.8333, 0.2164], ["Si", 0.0, 0.0, 0.2164], ["Si", 0.1667, 0.3333, 0.2164], ["Si", 0.3333, 0.6667, 0.2164], ["Si", 0.3333, 0.1667, 0.2164], ["Si", 0.5, 0.5, 0.2164], ["Si", 0.6667, 0.8333, 0.2164], ["Si", 0.5, 1.0, 0.2164], ["Si", 0.6667, 0.3333, 0.2164], ["Si", 0.8333, 0.6667, 0.2164], ["Si", 0.8333, 0.1667, 0.2164], ["C", 0.1667, 0.6667, 0.2299], ["C", 0.3333, 0.0, 0.2299], ["C", 0.1667, 0.1667, 0.2299], ["C", 0.3333, 0.5, 0.2299], ["C", 0.5, 0.8333, 0.2299], ["C", 0.5, 0.3333, 0.2299], ["C", 0.6667, 0.6667, 0.2299], ["C", 0.8333, 0.0, 0.2299], ["C", 0.6667, 0.1667, 0.2299], ["C", 0.8333, 0.5, 0.2299], ["C", 0.0, 0.8333, 0.2299], ["C", 0.0, 0.3333, 0.2299], ["H", 0.1667, 0.6667, 0.2529], ["H", 0.3333, 0.0, 0.2529], ["H", 0.1667, 0.1667, 0.2529], ["H", 0.3333, 0.5, 0.2529], ["H", 0.5, 0.8333, 0.2529], ["H", 0.5, 0.3333, 0.2529], ["H", 0.6667, 0.6667, 0.2529], ["H", 0.8333, 0.0, 0.2529], ["H", 0.6667, 0.1667, 0.2529], ["H", 0.8333, 0.5, 0.2529], ["H", 0.0, 0.8333, 0.2529], ["H", 0.0, 0.3333, 0.2529], ["O", 0.6278, 0.4684, 0.7978], ["N", 0.6641, 0.8336, 0.9647], ["O", 0.3011, 0.2878, 0.6648], ["O", 0.0023, 0.4912, 0.621], ["Ti", 0.1324, 0.6364, 0.8428], ["N", 0.1846, 0.1439, 0.9163], ["Si", 0.9559, 0.4569, 0.6897], ["Si", 0.8302, 0.847, 0.6405], ["O", 0.2241, 0.6755, 0.7564], ["O", 0.859, 0.961, 0.9076], ["O", 0.6473, 0.2088, 0.9139], ["O", 0.8749, 0.2057, 0.6225], ["O", 0.6903, 0.7034, 0.9152], ["O", 0.6866, 0.9973, 0.7763], ["Si", 0.0011, 0.2239, 0.7994], ["O", 0.0758, 0.6172, 0.8055], ["Si", 0.1504, 0.9638, 0.638], ["Si", 0.423, 0.3021, 0.6855], ["O", 0.6768, 0.1114, 0.6628], ["N", 0.6983, 0.8814, 0.6262], ["O", 0.0266, 0.2516, 0.9076], ["O", 0.6841, 0.632, 0.7116], ["O", 0.0968, 0.9829, 0.7699], ["Si", 0.6505, 0.6277, 0.7881], ["Ti", 0.3675, 0.408, 0.9381], ["O", 0.1596, 0.361, 0.8081], ["O", 0.5906, 0.949, 0.9192], ["Si", 0.5576, 0.6695, 0.8457], ["Si", 0.5774, 0.5051, 0.7335], ["O", 0.3086, 0.9407, 0.7758], ["O", 0.5603, 0.0014, 0.8219], ["O", 0.8104, 0.7517, 0.7771], ["O", 0.0315, 0.3962, 0.6674], ["Si", 0.6825, 0.1083, 0.8005], ["O", 0.0083, 0.629, 0.6929], ["O", 0.8106, 0.6811, 0.965], ["Si", 0.1554, 0.7883, 0.6897], ["O", 0.1309, 0.656, 0.9184], ["O", 0.3426, 0.6803, 0.6225], ["Si", 0.6565, 0.9931, 0.7424], ["Ti", 0.9533, 0.6104, 0.902], ["O", 0.7777, 0.4822, 0.9167], ["N", 0.1741, 0.2381, 0.8573], ["O", 0.3428, 0.5461, 0.6672], ["O", 0.3045, 0.6646, 0.9648], ["O", 0.9297, 0.8613, 0.7265], ["O", 0.4815, 0.9166, 0.7379], ["Si", 0.7809, 0.8101, 0.7094], ["O", 0.9936, 0.0822, 0.8126], ["O", 0.0037, 0.7049, 0.7575], ["O", 0.5019, 0.7779, 0.8556], ["O", 0.4392, 0.3975, 0.712], ["Ti", 0.99, 0.0949, 0.9308], ["O", 0.2345, 0.8659, 0.7191], ["Si", 0.1598, 0.6648, 0.9522], ["O", 0.5149, 0.8317, 0.6673], ["Si", 0.0776, 0.0632, 0.8408], ["Si", 0.2425, 0.4033, 0.84], ["O", 0.3074, 0.4316, 0.9026], ["O", 0.42, 0.5014, 0.8425], ["O", 0.4618, 0.4761, 0.6246], ["Si", 0.1756, 0.2687, 0.8938], ["O", 0.6768, 0.3335, 0.9645], ["O", 0.2915, 0.1121, 0.6245], ["O", 0.2077, 0.3368, 0.964], ["Si", 0.6104, 0.959, 0.6447], ["O", 0.9969, 0.0136, 0.9655], ["O", 0.9344, 0.4371, 0.7654], ["O", 0.6601, 0.3101, 0.627], ["O", 0.5053, 0.0189, 0.8731], ["N", 0.4702, 0.308, 0.9268], ["N", 0.5192, 0.5408, 0.962], ["O", 0.1632, 0.8083, 0.9658], ["O", 0.2017, 0.0372, 0.8222], ["O", 0.5429, 0.5828, 0.7594], ["O", 0.8138, 0.6972, 0.6253], ["O", 0.9437, 0.7689, 0.9], ["Si", 0.3136, 0.8488, 0.7484], ["O", 0.5146, 0.2318, 0.6763], ["Si", 0.2474, 0.0445, 0.7889], ["O", 0.1445, 0.9174, 0.6715], ["O", 0.9761, 0.5862, 0.8641], ["Si", 0.5236, 0.0462, 0.9068], ["Si", 0.6469, 0.9728, 0.9519], ["O", 0.7892, 0.3855, 0.6784], ["Si", 0.0144, 0.3566, 0.6344], ["N", 0.1662, 0.3545, 0.6237], ["Si", 0.3166, 0.4212, 0.6443], ["Si", 0.3273, 0.135, 0.9309], ["Si", 0.962, 0.8299, 0.7594], ["Si", 0.6655, 0.2573, 0.6597], ["O", 0.5071, 0.9852, 0.6223], ["O", 0.611, 0.3833, 0.7464], ["O", 0.8023, 0.1226, 0.9625], ["Si", 0.3603, 0.6998, 0.6572], ["O", 0.2895, 0.8198, 0.8429], ["O", 0.9913, 0.2277, 0.7638], ["O", 0.1566, 0.8319, 0.6214], ["O", 0.3825, 0.2111, 0.7813], ["O", 0.6313, 0.2177, 0.7869], ["O", 0.9642, 0.9364, 0.8606], ["O", 0.8493, 0.2147, 0.8105], ["Si", 0.9117, 0.2997, 0.7462], ["Si", 0.6763, 0.6923, 0.9492], ["O", 0.9876, 0.3886, 0.7172], ["O", 0.018, 0.521, 0.9655], ["Si", 0.6432, 0.3403, 0.9306], ["O", 0.7052, 0.8973, 0.7224], ["N", 0.0006, 0.9769, 0.6275], ["Si", 0.0607, 0.6041, 0.7717], ["O", 0.2473, 0.7379, 0.6703], ["O", 0.1857, 0.5077, 0.853], ["O", 0.3673, 0.0159, 0.9189], ["O", 0.3074, 0.1212, 0.9658], ["O", 0.5199, 0.9927, 0.9674], ["Si", 0.4619, 0.9013, 0.8484], ["O", 0.7044, 0.7144, 0.8632], ["Si", 0.5602, 0.3157, 0.7797], ["O", 0.8161, 0.8422, 0.6749], ["O", 0.6043, 0.7029, 0.8117], ["O", 0.7542, 0.1674, 0.7341], ["Si", 0.8235, 0.813, 0.8892]]}, "definitions": "The barrier for holes is the channel's valence edge less the insulator's, and that for electrons is the insulator's conduction edge less the channel's. By our own rule, the glass's valence edge passes over one filled level for every 20 anions, which in oxides usually puts it 0.2 to 0.7 eV under the highest, and with nitrogen can put it further. Its conduction edge passes over up to as many empty levels that are spread over fewer than ten atoms.", "notes_on_the_results": {"known_limit": "Against 12 measured cases on GaN and SiC, ten of this method's conduction edges were within about 0.8 eV, as often high as low. MgO's was about 3 eV too low, and that of an oxide of Al and Ti 1.5 eV too high. So a change in the barrier for electrons between insulators was no better than predicting none. "}, "run_times": ["r²SCAN and HSE06 on the channel's crystal (8 atoms): 8 s on 16 vCPUs (Intel Xeon).", "melt, quench and vibrations of the glass with PET-MAD, 6 runs (116 atoms): 2,760 to 3,113 s each on 4 vCPUs (AMD EPYC).", "r²SCAN relaxation of the glass in the DFT code, 6 runs (116 atoms): 142 to 260 s each on 16 vCPUs (AMD EPYC).", "levels of the glass in the DFT code, once with HSE06 and twice with dielectric-dependent PBE0, 6 runs (116 atoms): 180 to 379 s each on 16 vCPUs (AMD EPYC, Intel Xeon).", "melt and quench of the insulator on the channel with PET-MAD, 10 runs (290 atoms): 681 to 2,404 s each on 16 vCPUs (AMD EPYC, Intel Xeon).", "r²SCAN relaxation of the stack in the DFT code, 10 runs (386 atoms): 150 to 489 s each on 16 vCPUs (AMD EPYC, Intel Xeon)."]}